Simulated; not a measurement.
{"formula": "In2Te2S", "space_group": "I4_1md", "property": "effective masses", "method": {"name": "r²SCAN+rVV10 without spin–orbit coupling or phonons, as the bare bands' conductivity masses, averaged over each edge's carriers at 300 K", "program": "The DFT code and BoltzTraP2 26.3.1", "known_error": "In our tests against HSE06 with spin–orbit coupling, r²SCAN's mean masses were 8% off for the electrons of 12 semiconductors and 13% off for the holes of nine, which were mostly too light."}, "notes": ["A carrier's mass is the harmonic mean over directions.", "The distance to the next band is the least at one k-point, among the states within 0.1 eV of the edge.", "Spin–orbit coupling on its heavy atoms can change the masses markedly.", "Spin–orbit coupling splits a degenerate valence top, and can make the holes' density-of-states mass lighter.", "The remaining notes are on the crystal's structure and ground state.", "The gap in r²SCAN+rVV10 is typically 20 to 30% too narrow, by our tests."], "values": {"electron_mass_mₑ": 0.31, "electron_masses_by_direction_mₑ": {"in the ab plane": 0.29, "along c": 0.35}, "electron_density_of_states_mass_mₑ": 0.29, "effective_density_of_conduction_states_at_300_K_per_cm3": 3.9e+18, "conduction_bottom_at": "Γ", "distance_to_the_next_conduction_band_eV": 0.15, "hole_mass_mₑ": 0.44, "hole_masses_by_direction_mₑ": {"in the ab plane": 0.3, "along c": 5.5}, "hole_density_of_states_mass_mₑ": 1.7, "effective_density_of_valence_states_at_300_K_per_cm3": 5.4e+19, "valence_top_at": "Γ", "distance_to_the_next_valence_band_eV": 0.0}, "structure": {"cell": {"a": 7.837, "c": 12.942}, "sites": [["In", "8b", 0, 0.2445, 0], ["Te", "8b", 0, 0.2363, 0.2163], ["S", "4a", 0, 0, 0.6443]], "relaxed_in": "r²SCAN+rVV10", "starting_structure": "a calculated one from the Alexandria database"}, "ground_state": {"method": "r²SCAN+rVV10", "program": "dft", "energy_above_hull_meV_per_atom": 126, "magnetic_order": "none"}, "notes_on_the_results": {"notes": ["Two bands meet at the valence top.", "The remaining notes are on the crystal's structure and ground state.", "Another structure of this formula, one from Alexandria in space group C2/m, lies 61 meV per atom below the crystal."]}, "run_times": {"this_property": ["r²SCAN+rVV10 single point with band energies, 2 runs (10 atoms, 3×3×3 k-mesh): 10 s (bands at 1 k-point) and 19 s (bands at 21 k-points) on 4 vCPUs (AMD EPYC).", "r²SCAN+rVV10 single point with band energies, 5 runs (10 atoms, 3×3×3 k-mesh): from 20 s (bands at 96 k-points) to 35 s (bands at 320 k-points) on 16 vCPUs (AMD EPYC), summing to 2.3 min.", "BoltzTraP2, band interpolation and Boltzmann transport (10 atoms, 6 bands, 586 irreducible k-points): 8 s on 4 vCPUs (Intel Xeon).", "Together these used 40 vCPU-minutes."]}}